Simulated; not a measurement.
{"formula": "Y6Ag2N", "space_group": "P2_1/c", "property": "plasma frequency and Fermi velocity", "method": {"name": "r²SCAN", "program": "The DFT code and BoltzTraP2 26.3.1", "known_error": "In our tests on 28 metals, its plasma frequencies missed the measured ones by 13% in the median and were mostly too high, most of all in the magnets Fe and FeSn, at 1.7 and 2.6 times the measured."}, "notes": ["BoltzTraP2 interpolated the bands from 953 irreducible k-points. The sums over the Fermi surface are at 300 K, without spin–orbit coupling. The plasma frequency is Drude's, unscreened. All electrons are taken to have one mean free path λ, which isn't calculated. Correlations that make electrons heavier are left out."], "values": {"plasma_frequency_eV": 1.76, "rms_fermi_velocity_1e5_m_per_s": 2.02, "resistivity_times_mean_free_path_1e-16_ohm_m2": 34.2, "lowest_plasma_frequency_eV": 1.42, "highest_plasma_frequency_eV": 1.95, "resistivity_times_mean_free_path_along_best_axis_1e-16_ohm_m2": 26.7, "resistivity_times_mean_free_path_along_worst_axis_1e-16_ohm_m2": 56.6}, "structure": {"cell": {"a": 6.74, "b": 6.906, "c": 11.761, "beta": 124.71}, "sites": [["Y", "4e", 0.1432, 0.0129, 0.2421], ["Y", "4e", 0.2599, 0.7262, 0.0502], ["Y", "4e", 0.3264, 0.2143, 0.0508], ["Ag", "4e", 0.2696, 0.042, 0.7496], ["N", "2a", 0, 0, 0]], "relaxed_in": "r²SCAN", "starting_structure": "a calculated one from the Alexandria database"}, "ground_state": {"method": "r²SCAN", "program": "dft", "energy_above_hull_meV_per_atom": 23, "magnetic_order": "none"}, "notes_on_the_results": {"notes": ["The plasma frequency is 1.95 eV at 4° from a, 1.85 along b and 1.42 at 4° from the normal to the ab plane, with a root mean square of 1.76. On their own k-mesh, these sums have 0.72 states per eV and atom at the Fermi level.", "The resistivity times λ is 26.7 × 10⁻¹⁶ Ω m² at 3° from a, 30.7 along b and 56.6 at 3° from the normal to the ab plane, with a harmonic mean of 34.2."]}, "run_times": {"this_property": ["r²SCAN single point with band energies, 7 runs (18 atoms, 96 k-points): from 12 s (bands at 57 k-points) to 62 s (bands at 953 k-points) on 16 vCPUs, summing to 3.6 min.", "BoltzTraP2, band interpolation and Boltzmann transport, 4 runs (18 atoms): from 4 s (10 bands, 57 irreducible k-points) to 8 s (11 bands, 953 irreducible k-points) on 4 vCPUs (AMD EPYC), summing to 20 s.", "Together these used 59 vCPU-minutes."]}}